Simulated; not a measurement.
{"formula": "Mn2Pd2Pt", "space_group": "Immm", "property": "Bader charges", "method": {"name": "r²SCAN, with Bader's analysis of the density", "program": "our DFT code", "known_error": "In our tests on over 100 crystals, our DFT code's and VASP's mean charges of an element differed by 0.01 e in the median, and by about 0.3 e at most, in perchlorates, where our DFT code's match a calculation with all the electrons."}, "notes": ["A Bader charge is not an oxidation state: in a salt it's usually smaller, and in an alloy it also counts how the atoms share the space.", "Our own script averages the atoms' charges, and gives any maximum of the density on a bond between two like atoms of a non-metal or metalloid to those atoms.", "Electrons between the atoms, as in an electride, count as an atom's unless the density has a maximum there.", "The values leave out spin–orbit coupling.", "The remaining notes are on the crystal's structure and ground state.", "r²SCAN can give a metal moments that are too large, or that the real one lacks, and can choose the wrong order.", "r²SCAN's large moments on Mn made several metals' volumes over 5% too large in our tests."], "caution": "The crystal's structure or ground state is in some doubt; see the notes after the results.", "values": {"mean_charges_e": {"Mn": 0.93, "Pd": -0.43, "Pt": -0.99}, "mean_basin_volumes_Å3": {"Mn": 10.7, "Pd": 16.6, "Pt": 19.7}}, "structure": {"cell": {"a": 2.834, "b": 3.664, "c": 14.277}, "sites": [["Mn", "4i", 0, 0, 0.3983], ["Pd", "4i", 0, 0, 0.1959], ["Pt", "2a", 0, 0, 0]], "relaxed_in": "r²SCAN", "starting_structure": "a calculated one from the Alexandria database"}, "ground_state": {"method": "r²SCAN", "program": "our DFT code", "energy_above_hull_meV_per_atom": 35, "magnetic_order": "antiferromagnetic"}, "notes_on_the_results": {"notes": ["The remaining notes are on the crystal's structure and ground state.", "In its magnetic order, a distortion shifts atoms by up to 0.02 Å, which is averaged out in the structure that is given."]}, "run_times": {"this_property": ["Our DFT code, r²SCAN single point with Bader charges (10 atoms, 675 k-points, spin-polarised): 66 s on 16 vCPUs (Intel Xeon)."]}}